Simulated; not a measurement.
{"formula": "Y5Ta2O12", "space_group": "C2/m", "property": "lattice thermal conductivity", "of": {"temperature_K": 300}, "method": {"name": "harmonic phonons by finite displacements in r²SCAN", "program": "Our DFT code for the forces and phonopy 4.13 for the interpolation, with our own scripts for the force constants and sums", "known_error": "In our tests of r²SCAN, 11 of 136 crystals with a measured structure had an imaginary mode, and in 7 crystals whose lowest mode was at 20i to 73i cm⁻¹, VASP's lay within 9 cm⁻¹ of it."}, "notes": ["The electrons are smeared by 0.15 eV, which weakens any anomaly that comes from the Fermi surface.", "In a metal an imaginary mode can depend on the functional: in our test on a compound without moments, one of about 70i cm⁻¹ in r²SCAN was a real 75 in PBEsol.", "The k-points can move a metal's low modes far: in our tests a denser mesh raised one by half in one metal, and made a large imaginary one real in another.", "Wavevectors q are in the reciprocal axes of the conventional cell.", "The values leave out spin–orbit coupling."], "caution": "Some of these results are doubtful; see the notes after them.", "values": {"conductivity_W_per_m_K": null}, "structure": {"cell": {"a": 12.371, "b": 5.854, "c": 7.373, "beta": 107.43}, "sites": [["Y", "2a", 0, 0, 0], ["Y", "4i", 0.3014, 0, 0.1366], ["Y", "4i", 0.3082, 0, 0.6746], ["Ta", "4h", 0, 0.2424, 0.5], ["O", "4i", 0.0008, 0, 0.3068], ["O", "4i", 0.499, 0, 0.6946], ["O", "8j", 0.1542, 0.2504, 0.0741], ["O", "8j", 0.1649, 0.2656, 0.5845]], "relaxed_in": "r²SCAN", "starting_structure": "a calculated one from the Alexandria database"}, "ground_state": {"method": "r²SCAN", "program": "our DFT code", "energy_above_hull_meV_per_atom": 37, "magnetic_order": "none"}, "notes_on_the_results": {"notes": ["No conductivity was calculated, since the Boltzmann equation needs every phonon to be real.", "The imaginary modes weren't calculated again with more k-points, although too few can make one where the bands are steep.", "There are imaginary modes at 2 of the 6 wavevectors that were calculated. The lowest calculated mode is 273i cm⁻¹ at q = (1/2, 1/2, 1/2). It has 66% of its kinetic energy on Ta and 33% on O. O moves furthest. So the crystal, as calculated, would distort at 0 K."]}, "run_times": {"this_property": ["Our DFT code, r²SCAN single point, 150 runs: from 17 s (19 atoms, 192 k-points) to 1.9 min (38 atoms, 96 k-points) on 16 vCPUs (AMD EPYC), summing to 2.0 h.", "phonopy, phonon spectrum and thermal properties from given force constants (19 atoms): 3 s on 4 vCPUs (Intel Xeon).", "phonopy, phonon density of states from given force constants (19 atoms): 2 s on 4 vCPUs (Intel Xeon).", "Together these used 32 vCPU-hours."]}}